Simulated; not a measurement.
{"formula": "CaB9N", "space_group": "R-3m", "property": "refractive index and optical absorption", "method": {"name": "r²SCAN by independent particles, moved to HSE06's gap, without excitons, local fields, phonons or spin–orbit coupling", "program": "dft", "known_error": "In our tests on 54 crystals with direct gaps over 1.2 eV, it missed the refractive index measured below the gap by 3% on average, while Abbe numbers were about a quarter too high, and absorption near the edge was often only half the measured."}, "notes": ["The onsets share the error of HSE06's gap. In our tests on 150 semiconductors to which it gave 1 to 4 eV, HSE06 missed the measured gap by 0.3 eV on average, and was up to about 1 eV too narrow in ionic ones.", "Coordinates of k are in the reciprocal axes of the conventional cell."], "caution": "Some of these results are doubtful; see the notes after them.", "values": {"refractive_index_at_long_wavelengths": 2.73, "electronic_permittivity": 7.47, "refractive_index_at_589_nm": 2.89, "refractive_index_at_589_nm_by_polarisation": {"across c": 2.8, "along c": 3.06}, "birefringence_at_long_wavelengths": 0.147, "birefringence_at_589_nm": 0.255, "abbe_number": null, "onset_of_direct_absorption_at_1_per_μm_eV": 2.04, "onset_above_band_gap_eV": 0.59, "onset_of_direct_absorption_at_10_per_μm_eV": 3.47, "direct_absorption_at_589_nm_per_μm": 1.0, "efficiency_of_an_ideal_solar_cell_0.5_μm_thick_by_direct_absorption_percent": 21.2}, "structure": {"cell": {"a": 5.541, "c": 20.444}, "sites": [["Ca", "6c", 0, 0, 0.2006], ["B", "18h", 0.1034, 0.8966, 0.5362], ["B", "18h", 0.1074, 0.8926, 0.0681], ["B", "18h", 0.1564, 0.8436, 0.6808], ["N", "6c", 0, 0, 0.3103]], "relaxed_in": "r²SCAN", "starting_structure": "a guess, made by putting other elements into another crystal's structure, and relaxing or resizing it with learned potentials"}, "ground_state": {"method": "r²SCAN", "program": "dft", "energy_above_hull_meV_per_atom": 0, "magnetic_order": "none"}, "notes_on_the_results": {"notes": ["Every transition is moved up by 0.53 eV, which makes the least direct gap 1.45 eV, as in HSE06. That is also its band gap.", "The transition across r²SCAN's least direct gap, at the zone-boundary point k = (0.5, 0, 0.5), is weak: its Kane energy 2|p|²/m is 0.19 eV, as a mean over polarisations (0.29 across c and 0.00 along c). The first transition at that point whose mean Kane energy is 1 eV or more lies 1.97 eV higher.", "Direct absorption that is under 1 per μm, but can still matter in a thick piece, begins at the least direct gap of 1.45 eV.", "Some polarisation reaches 1 per μm at 1.53 eV, and at 2.28 eV all of them do, a spread of 0.75 eV. By axis, it is first reached at 1.53 eV across c and 2.28 eV along c. In between, the strongest absorption falls back to 1.2 per μm, at 2.27 eV.", "Up to 8 eV, the mean ε₂, smoothed by 0.1 eV, has a peak of 8.3 at 5.9 eV.", "Light of 589 nm lies above the direct gap, so the index there is the real part of a complex one, which we haven't tested and which can change fast with the wavelength. The mean index rises by 0.1505 from 656 to 486 nm, for an Abbe number of 12.6, which doesn't count, since the crystal absorbs at or near those wavelengths.", "Sunlight (AM1.5G) offers 30.9 mA/cm² above the band gap of 1.45 eV, of which a film 500 nm thick on a mirror, with no reflection at its front, absorbs 20.2. With only the radiative loss of a perfect absorber with that gap, a film's efficiency would be 21.2%.", "The remaining notes are on the crystal's structure and ground state.", "At its size, the gap in r²SCAN is typically 20 to 40% too narrow, by our tests, and can be under half the real one."]}, "run_times": {"this_property": ["HSE06 single point with band energies (22 atoms, 108 k-points, bands at 1 k-point): 18 s on 16 vCPUs (AMD EPYC).", "r²SCAN single point with independent-particle optics (22 atoms, 108 k-points, 101 bands, k·p interpolation between the k-points): 24 s on 4 vCPUs (AMD EPYC).", "r²SCAN single point with independent-particle optics (22 atoms, 108 k-points, 1 k-point for the optics, 37 empty bands): 8 s on 4 vCPUs (AMD EPYC).", "Together these used 6.9 vCPU-minutes."]}}